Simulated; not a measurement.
{"formula": "Ca3Ti2O7", "space_group": "Imm2", "property": "refractive index and optical absorption", "method": {"name": "r²SCAN by independent particles, moved to HSE06's gap, without excitons, local fields, phonons or spin–orbit coupling", "program": "dft", "known_error": "In our tests on 54 crystals with direct gaps over 1.2 eV, it missed the refractive index measured below the gap by 3% on average, while Abbe numbers were about a quarter too high, and absorption near the edge was often only half the measured."}, "notes": ["The onsets share the error of HSE06's gap. In our tests on 25 oxides of early transition metals to which it gave 2 to 4 eV, HSE06 missed the measured gap, mostly an edge of absorption, by 0.4 eV on average, and was usually too wide.", "Coordinates of k are in the reciprocal axes of the conventional cell.", "The remaining notes are on the crystal's structure and ground state.", "The gap in r²SCAN is typically 20 to 30% too narrow, by our tests."], "values": {"refractive_index_at_long_wavelengths": 2.1, "electronic_permittivity": 4.4, "refractive_index_at_589_nm": 2.16, "refractive_index_at_589_nm_by_polarisation": {"along a": 2.15, "along b": 2.19, "along c": 2.14}, "birefringence_at_long_wavelengths": 0.044, "birefringence_at_589_nm": 0.051, "abbe_number": 24, "onset_of_direct_absorption_at_1_per_μm_eV": 4.35, "onset_above_band_gap_eV": 0.61, "onset_of_direct_absorption_at_10_per_μm_eV": 4.75, "direct_absorption_at_589_nm_per_μm": 0, "efficiency_of_an_ideal_solar_cell_0.5_μm_thick_by_direct_absorption_percent": 0.0}, "measured": ["Measured on Ca3Ti2O7 (Cmc21): refractive index 2.22 (at 589 nm, in the basal plane).", "Measured on Ca3Ti2O7 (Cmc21): refractive index 2.16 (at 589 nm, along c).", "Measured on Ca3Ti2O7 (Cmc21): refractive index 2.16 (at 589 nm, least principal value)."], "structure": {"cell": {"a": 3.84, "b": 19.425, "c": 3.882}, "sites": [["Ca", "2a", 0, 0, 0], ["Ca", "4d", 0, 0.1851, 0.0416], ["Ti", "4d", 0, 0.3991, 0.0499], ["O", "2b", 0, 0.5, 0.0966], ["O", "4d", 0, 0.0986, 0.5791], ["O", "4d", 0, 0.3004, 0.0902], ["O", "4d", 0, 0.4007, 0.5739]], "relaxed_in": "r²SCAN", "starting_structure": "a calculated one from the Alexandria database"}, "ground_state": {"method": "r²SCAN", "program": "dft", "energy_above_hull_meV_per_atom": 45, "magnetic_order": "none"}, "notes_on_the_results": {"notes": ["Every transition is moved up by 1.13 eV, which makes the least direct gap 4.22 eV, as in HSE06. The band gap in HSE06 is 3.74 eV, and without phonons nothing is absorbed between the two.", "The transition across r²SCAN's least direct gap, at a point near k = (0, 0.25, 0), is weak: its Kane energy 2|p|²/m is 0.01 eV, as a mean over polarisations (0.03 along a, 0.00 along b and 0.00 along c). The first transition at that point whose mean Kane energy is 1 eV or more lies 0.39 eV higher.", "Some polarisation reaches 1 per μm at 4.30 eV, and at 4.63 eV all of them do, a spread of 0.33 eV. By axis, it is first reached at 4.30 eV along a, 4.55 eV along b and 4.35 eV along c.", "Up to 11 eV, the mean ε₂, smoothed by 0.1 eV, has peaks of 6.7 at 5.9 eV, 4.3 at 7.4 eV and 6.1 at 9.4 eV.", "The remaining notes are on the crystal's structure and ground state.", "Another structure of this formula, one from the Materials Project in space group Cmc2_1, lies 35 meV per atom below the crystal."]}, "run_times": {"this_property": ["HSE06 single point with band energies (12 atoms, 72 k-points, bands at 4 k-points): 16 s on 16 vCPUs (AMD EPYC).", "r²SCAN single point with independent-particle optics (12 atoms, 100 k-points, 50-point k-mesh for the optics, 107 bands, k·p interpolation between the k-points): 74 s on 4 vCPUs (Intel Xeon).", "r²SCAN single point with independent-particle optics (12 atoms, 100 k-points, 1 k-point for the optics, 44 empty bands): 18 s on 4 vCPUs (AMD EPYC).", "Together these used 10 vCPU-minutes."]}}